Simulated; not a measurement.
{"formula": "C19H6F6O6", "space_group": "P2_1", "property": "orbital make-up of the electronic states", "method": {"name": "r²SCAN+rVV10, with Löwdin's projections of the states", "program": "our DFT code", "known_error": "In our tests on 61 crystals, our DFT code and VASP agreed within 0.05 eV on a centre and 1 point on a share nine times in ten, but another choice of orbitals often changes a share by 10 to 60% of itself, and typically moves a centre by 0.1 eV, or by 0.3 for an early metal's d and 0.7 for a metal's p."}, "notes": ["Our DFT code projects the states on free atoms' orbitals, made orthogonal by Löwdin's method, and our own script averages over energy, so counts and shares are approximate.", "A shell's centre is the mean energy of the middle 80% of its filled states, over all its element's atoms, and its marks are the means around their 10% and 90% points. Its count includes its share of the bonds, so a formally empty shell has one too.", "What a shell has below the lowest energy that is counted, as in the 2s bands of N, O and F, is left out, so its count can be short.", "Energies are from the valence-band top, and states are counted down to −12 eV. A shell may have gaps between its marks, so its centre is a mean and needn't be a level. Weight in a distant band can pull a mark far out, and the centre too.", "The shares of the highest filled and the lowest empty state are means over any states that are degenerate with them. Those within 0.3 eV can differ, since a flatter band nearby can outweigh that state.", "The rest of the states lies in shells that aren't named, such as most elements' outer s, or in no orbital, as between the atoms.", "The remaining notes are on the crystal's structure and ground state.", "In a crystal of molecules, the gap in r²SCAN+rVV10 was typically 35 to 45% narrower than by G₀W₀ in our tests."], "values": {"filled_shells": {"C 2p": {"electrons_per_atom": 2.5, "centre_eV": -4.82, "lower_mark_eV": -9.7, "upper_mark_eV": -0.5}, "H 1s": {"electrons_per_atom": 0.7, "centre_eV": -5.12, "lower_mark_eV": -9.3, "upper_mark_eV": -2.5}, "O 2p": {"electrons_per_atom": 4.5, "centre_eV": -3.27, "lower_mark_eV": -7.7, "upper_mark_eV": -0.4}, "F 2p": {"electrons_per_atom": 5.2, "centre_eV": -5.51, "lower_mark_eV": -9.2, "upper_mark_eV": -3.5}}, "shares_within_0.3_eV_of_the_valence_band_top_percent": {"C 2p": 54, "O 2p": 43, "F 2p": 1, "the rest": 2}, "shares_within_0.3_eV_of_the_conduction_band_bottom_percent": {"C 2p": 72, "O 2p": 25, "the rest": 3}, "shares_of_the_highest_filled_state_percent": {"C 2p": 51, "O 2p": 46, "the rest": 2}, "shares_of_the_lowest_empty_state_percent": {"C 2p": 72, "O 2p": 25, "the rest": 3}}, "structure": {"cell": {"a": 6.586, "b": 9.235, "c": 13.448, "beta": 98.53}, "sites": [["C", "2a", 0.0241, 0, 0.1845], ["C", "2a", 0.0436, 0.4479, 0.9109], ["C", "2a", 0.0646, 0.8583, 0.0235], ["C", "2a", 0.0614, 0.6443, 0.6637], ["C", "2a", 0.1164, 0.5803, 0.7699], ["C", "2a", 0.1216, 0.5287, 0.59], ["C", "2a", 0.1714, 0.175, 0.3639], ["C", "2a", 0.1497, 0.8884, 0.7345], ["C", "2a", 0.1719, 0.7895, 0.6579], ["C", "2a", 0.2412, 0.4715, 0.9598], ["C", "2a", 0.261, 0.399, 0.0577], ["C", "2a", 0.2551, 0.0169, 0.7357], ["C", "2a", 0.2764, 0.1326, 0.8113], ["C", "2a", 0.2951, 0.8236, 0.5849], ["C", "2a", 0.3174, 0.6018, 0.8192], ["C", "2a", 0.383, 0.5483, 0.9151], ["C", "2a", 0.382, 0.0491, 0.6653], ["C", "2a", 0.4043, 0.9535, 0.5888], ["C", "2a", 0.4821, 0.1884, 0.694], ["H", "2a", 0.0604, 0.863, 0.7935], ["H", "2a", 0.1782, 0.9763, 0.221], ["H", "2a", 0.311, 0.7497, 0.5242], ["H", "2a", 0.4246, 0.6639, 0.7828], ["H", "2a", 0.5044, 0.9761, 0.534], ["H", "2a", 0.4623, 0.0666, 0.0471], ["O", "2a", 0.0746, 0.3304, 0.0641], ["O", "2a", 0.203, 0.1456, 0.8871], ["O", "2a", 0.2354, 0.8119, 0.0338], ["O", "2a", 0.4008, 0.3928, 0.1255], ["O", "2a", 0.4101, 0.2354, 0.7814], ["O", "2a", 0.3953, 0.7575, 0.3432], ["F", "2a", 0.0386, 0.3997, 0.6051], ["F", "2a", 0.0635, 0.5644, 0.4931], ["F", "2a", 0.2103, 0.2529, 0.4491], ["F", "2a", 0.2429, 0.2505, 0.2915], ["F", "2a", 0.2829, 0.0538, 0.3784], ["F", "2a", 0.3258, 0.5102, 0.6039]], "relaxed_in": "r²SCAN+rVV10", "starting_structure": "a measured one from the Crystallography Open Database"}, "ground_state": {"method": "r²SCAN+rVV10", "program": "our DFT code", "energy_above_hull_meV_per_atom": 246, "magnetic_order": "none"}, "notes_on_the_results": {"notes": ["The remaining notes are on the crystal's structure and ground state.", "Its volume ends 7% smaller than in the measured structure from which it began. The calculation leaves out thermal and zero-point expansion."]}, "run_times": {"this_property": ["Our DFT code, r²SCAN+rVV10 single point with density of states (74 atoms, 36 k-points, 270-point k-mesh for the density of states): 11 min on 16 vCPUs (Intel Xeon)."]}}